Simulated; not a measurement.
{"series": "Cr on Ga's site in different crystals, at a charge of +1, as a scatterer of heat", "what_changes": "the host, in order of its own conductivity", "about": "These values are gathered from the members' own records, and the series may have further members that aren't given here. A pair of members is compared in the methods that have both. The methods disagree on it if two put it in opposite orders, each by more than any stated margin, and it's otherwise too close to tell if one is within that margin. Signs are counted likewise. A percentage is null where the mean size is within the margin. Agreement between methods doesn't show that they're right.", "quantities": [{"quantity": "the thermal resistivity that 1e20 defects per cm³ add at 300 K, in m K/kW", "methods_and_checks": ["Each value is from VASP's force constants in that method, our T-matrix for one defect, and phono3py's Boltzmann equation, with our own sum over the three lowest branches. HSE06 and PBEsol take part of their force constants from r²SCAN, so the three aren't independent. Scattering by free carriers is left out, and for dopants that give them the measured added resistivity is typically four times r²SCAN's. For other impurities r²SCAN's is typically off by a factor of 1.6, either way. Both missed our pass mark of 1.5. Defects nearly always lower the conductivity, so the tally of signs says little here."], "members": [{"member": "β-Ga2O3", "note": "It's at 4i (0.3412, 0, 0.1853).", "r²SCAN": 5.86, "HSE06": 9.24, "PBEsol": 6.4}, {"member": "ordered InGaZnO4", "r²SCAN": 1.51, "HSE06": 1.61, "PBEsol": 1.67}, {"member": "GaN", "r²SCAN": 1.18, "HSE06": 1.08, "PBEsol": 1.26}], "agreement": {"all methods": {"on_each_member's_sign": {"agree": 3, "disagree": 0}, "on_each_pair's_order": {"agree": 3, "disagree": 0}}, "HSE06 against r²SCAN": {"on_each_member's_sign": {"agree": 3, "disagree": 0}, "on_each_pair's_order": {"agree": 3, "disagree": 0}, "mean_difference": 1.13, "mean_absolute_difference_as_percent_of_the_mean_size": 41.9, "mean_absolute_difference_in_changes_between_members_as_percent_of_their_mean_size": 74.4}, "PBEsol against r²SCAN": {"on_each_member's_sign": {"agree": 3, "disagree": 0}, "on_each_pair's_order": {"agree": 3, "disagree": 0}, "mean_difference": 0.26, "mean_absolute_difference_as_percent_of_the_mean_size": 9.1, "mean_absolute_difference_in_changes_between_members_as_percent_of_their_mean_size": 9.8}}}, {"quantity": "the fall in the conductivity, as a mean over directions, at 300 K with 1e20 defects per cm³, in per cent", "methods_and_checks": ["Each value is from VASP's force constants in that method, our T-matrix for one defect, and phono3py's Boltzmann equation, with our own sum over the three lowest branches. HSE06 and PBEsol take part of their force constants from r²SCAN, so the three aren't independent. Scattering by free carriers is left out, and for dopants that give them the measured added resistivity is typically four times r²SCAN's. For other impurities r²SCAN's is typically off by a factor of 1.6, either way. Both missed our pass mark of 1.5. Defects nearly always lower the conductivity, so the tally of signs says little here."], "members": [{"member": "β-Ga2O3", "note": "It's at 4i (0.3412, 0, 0.1853).", "r²SCAN": 10.0, "HSE06": 13.2, "PBEsol": 9.9}, {"member": "ordered InGaZnO4", "r²SCAN": 3.6, "HSE06": 3.9, "PBEsol": 3.7}, {"member": "GaN", "r²SCAN": 21.7, "HSE06": 20.3, "PBEsol": 21.7}], "agreement": {"margin": 1.0, "all methods": {"on_each_member's_sign": {"agree": 3, "disagree": 0}, "on_each_pair's_order": {"agree": 3, "disagree": 0}}, "HSE06 against r²SCAN": {"on_each_member's_sign": {"agree": 3, "disagree": 0}, "on_each_pair's_order": {"agree": 3, "disagree": 0}, "mean_difference": 0.7, "mean_absolute_difference_as_percent_of_the_mean_size": 13.9, "mean_absolute_difference_in_changes_between_members_as_percent_of_their_mean_size": 25.4}, "PBEsol against r²SCAN": {"on_each_member's_sign": {"agree": 3, "disagree": 0}, "on_each_pair's_order": {"agree": 3, "disagree": 0}, "mean_difference": 0.0, "mean_absolute_difference_as_percent_of_the_mean_size": 0.6, "mean_absolute_difference_in_changes_between_members_as_percent_of_their_mean_size": 1.1}}}, {"quantity": "the guest's mean stiffness against being moved alone, as a change in per cent from that of the atom that it replaces", "methods_and_checks": ["Each value is from VASP's force constants in that method, our T-matrix for one defect, and phono3py's Boltzmann equation, with our own sum over the three lowest branches. HSE06 and PBEsol take part of their force constants from r²SCAN, so the three aren't independent. Scattering by free carriers is left out, and for dopants that give them the measured added resistivity is typically four times r²SCAN's. For other impurities r²SCAN's is typically off by a factor of 1.6, either way. Both missed our pass mark of 1.5."], "members": [{"member": "β-Ga2O3", "note": "It's at 4i (0.3412, 0, 0.1853).", "r²SCAN": 39.0, "HSE06": 46.0, "PBEsol": 46.0}, {"member": "ordered InGaZnO4", "r²SCAN": 55.0, "HSE06": 67.0, "PBEsol": 63.0}, {"member": "GaN", "r²SCAN": 23.0, "HSE06": 26.0, "PBEsol": 24.0}], "agreement": {"margin": 2.0, "all methods": {"on_each_member's_sign": {"agree": 3, "disagree": 0}, "on_each_pair's_order": {"agree": 3, "disagree": 0}}, "HSE06 against r²SCAN": {"on_each_member's_sign": {"agree": 3, "disagree": 0}, "on_each_pair's_order": {"agree": 3, "disagree": 0}, "mean_difference": 7.33, "mean_absolute_difference_as_percent_of_the_mean_size": 18.8, "mean_absolute_difference_in_changes_between_members_as_percent_of_their_mean_size": 28.1}, "PBEsol against r²SCAN": {"on_each_member's_sign": {"agree": 3, "disagree": 0}, "on_each_pair's_order": {"agree": 3, "disagree": 0}, "mean_difference": 5.33, "mean_absolute_difference_as_percent_of_the_mean_size": 13.7, "mean_absolute_difference_in_changes_between_members_as_percent_of_their_mean_size": 21.9}}}]}